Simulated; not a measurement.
{"formula": "TiZn3Ga3", "space_group": "R-3m", "property": "orbital make-up of the electronic states", "method": {"name": "r²SCAN, with Löwdin's projections of the states", "program": "our DFT code", "known_error": "In our tests on 61 crystals, our DFT code and VASP agreed within 0.05 eV on a centre and 1 point on a share nine times in ten, but another choice of orbitals often changes a share by 10 to 60% of itself, and typically moves a centre by 0.1 eV, or by 0.3 for an early metal's d and 0.7 for a metal's p."}, "notes": ["Our DFT code projects the states on free atoms' orbitals, made orthogonal by Löwdin's method, and our own script averages over energy, so counts and shares are approximate.", "A shell's centre is the mean energy of the middle 80% of its filled states, over all its element's atoms, and its marks are the means around their 10% and 90% points. Its count includes its share of the bonds, so a formally empty shell has one too.", "In our tests against measurement (in arXiv:1505.05245 and arXiv:2007.11150), r²SCAN put the d states of Zn and Cd 1.6 to 3.2 eV too high.", "Energies are from the Fermi level, and states are counted down to −17 eV. A shell may have gaps between its marks, so its centre is a mean and needn't be a level. Weight in a distant band can pull a mark far out, and the centre too.", "Densities of states are of both spins, and are converged to about 5%, except beside narrow peaks and in dips. Those at the Fermi level are averaged over about 0.1 eV, so beside a steep edge they take in its tail.", "The rest of the states lies in shells that aren't named, such as most elements' outer s, or in no orbital, as between the atoms. Most metals' empty p shells aren't projected on, so their neighbours' counts and shares take in part of that weight."], "values": {"filled_shells": {"Ti 3d": {"electrons_per_atom": 3.3, "centre_eV": -1.38, "lower_mark_eV": -4.8, "upper_mark_eV": -0.3}, "Zn 3d": {"electrons_per_atom": 10.0, "centre_eV": -7.39, "lower_mark_eV": -7.8, "upper_mark_eV": -7.0}, "Ga 4s": {"electrons_per_atom": 1.2, "centre_eV": -6.49, "lower_mark_eV": -10.0, "upper_mark_eV": -2.4}, "Ga 4p": {"electrons_per_atom": 2.5, "centre_eV": -3.72, "lower_mark_eV": -8.3, "upper_mark_eV": -0.8}}, "states_at_the_fermi_level_per_eV_per_atom": 0.3, "mean_states_per_eV_per_atom_in_ranges_from_the_fermi_level": {"−1.5 to 0 eV": 0.49, "−0.3 to 0 eV": 0.36, "0 to 0.3 eV": 0.21, "0 to 1.5 eV": 0.25}, "shares_at_the_fermi_level_percent": {"Ti 3d": 47, "Ga 4p": 27, "Ga 4s": 3, "Zn 3d": 1, "the rest": 22}, "states_at_the_fermi_level_per_eV_per_atom_of_its_element": {"Ti 3d": 0.98, "Zn 3d": 0.009, "Ga 4s": 0.019, "Ga 4p": 0.19}}, "structure": {"cell": {"a": 5.362, "c": 13.885}, "sites": [["Ti", "3a", 0, 0, 0], ["Zn", "9d", 0.5, 0, 0.5], ["Ga", "9e", 0.5, 0, 0]], "relaxed_in": "r²SCAN", "starting_structure": "a calculated one, made by putting other elements into a structure from the Materials Project or the Crystallography Open Database and relaxing it with the learned potential PET-OMat"}, "ground_state": {"method": "r²SCAN", "program": "our DFT code", "energy_above_hull_meV_per_atom": 19, "magnetic_order": "none"}, "notes_on_the_results": {"notes": ["Within 1.5 eV of the Fermi level the density of states, per eV and atom and averaged over about 0.1 eV, is highest (0.62) at −0.75 eV. It stays above half of that from −2.68 to −0.03 eV, which reaches beyond those 1.5 eV. Within 1.5 eV of the Fermi level it is lowest (0.17) at +0.30 eV."]}, "run_times": {"this_property": ["Our DFT code, r²SCAN single point with density of states (7 atoms, 8×8×8 k-mesh, 15×15×15 k-mesh for the density of states): 16 s on 16 vCPUs (AMD EPYC)."]}}